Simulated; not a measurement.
{"formula": "Rb3AcNb2O8", "space_group": "P-3m1", "property": "lattice thermal conductivity", "of": {"temperature_K": 300}, "method": {"name": "harmonic phonons by finite displacements in r²SCAN", "program": "Our DFT code for the forces and phonopy 4.13 for the interpolation, with our own scripts for the force constants and sums", "known_error": "In our tests of r²SCAN, 11 of 136 crystals with a measured structure had an imaginary mode, and in 7 crystals whose lowest mode was at 20i to 73i cm⁻¹, VASP's lay within 9 cm⁻¹ of it."}, "notes": ["The vibrations are calculated without spin–orbit coupling, which can shift them with such heavy atoms.", "The remaining notes are on the crystal's structure and ground state.", "In a wide-gap oxide of Ti, V, Nb, Ta, Mo or W, the gap in r²SCAN is typically 0 to 15% below the measured edge of absorption, by our tests."], "caution": "Some of these results are doubtful; see the notes after them.", "structure": {"cell": {"a": 6.426, "c": 8.069}, "sites": [["Rb", "1a", 0, 0, 0], ["Rb", "2d", "1/3", "2/3", 0.3207], ["Ac", "1b", 0, 0, 0.5], ["Nb", "2d", "1/3", "2/3", 0.7731], ["O", "2d", "1/3", "2/3", 0.995], ["O", "6i", 0.1765, 0.8235, 0.6884]], "relaxed_in": "r²SCAN", "starting_structure": "a calculated one from the Alexandria database"}, "values": {"conductivity_W_per_m_K": null}, "ground_state": {"method": "r²SCAN", "program": "our DFT code", "energy_above_hull_meV_per_atom": 21, "magnetic_order": "none"}, "notes_on_the_results": {"notes": ["No conductivity was calculated, since the Boltzmann equation needs every phonon to be real.", "There are imaginary modes at 4 of the 4 wavevectors that were calculated. The lowest calculated mode is 48i cm⁻¹ at A. It has 64% of its kinetic energy on O and 31% on Rb. O moves furthest. So the crystal would distort at 0 K, unless zero-point motion prevents it. Heat can make such a structure stable, which harmonic phonons can't show."]}, "run_times": {"this_property": ["Our DFT code, r²SCAN single point, 15 runs (14 atoms, 48 k-points): 26 s to 2.4 min each on 4 vCPUs (Intel Xeon), summing to 27 min.", "Our DFT code, r²SCAN single point, 34 runs (28 atoms, 24 k-points): 37 to 76 s each on 16 vCPUs (Intel Xeon), summing to 30 min.", "Our DFT code, r²SCAN DFPT permittivity and Born charges with their ground state (14 atoms, 36 k-points): 58 s on 16 vCPUs (Intel Xeon).", "phonopy, phonon spectrum and thermal properties from given force constants (14 atoms): 5 s on 4 vCPUs (AMD EPYC).", "phonopy, phonon density of states from given force constants (14 atoms): 4 s on 4 vCPUs (AMD EPYC).", "Together these used 10 vCPU-hours."]}}